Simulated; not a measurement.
{"formula": "MnRh2Ir5", "space_group": "I4/mmm", "property": "orbital make-up of the electronic states", "method": {"name": "r²SCAN, with Löwdin's projections of the states", "program": "our DFT code", "known_error": "In our tests on 61 crystals, our DFT code and VASP agreed within 0.05 eV on a centre and 1 point on a share nine times in ten, but another choice of orbitals often changes a share by 10 to 60% of itself, and typically moves a centre by 0.1 eV, or by 0.3 for an early metal's d and 0.7 for a metal's p."}, "notes": ["Our DFT code projects the states on free atoms' orbitals, made orthogonal by Löwdin's method, and our own script averages over energy, so counts and shares are approximate.", "A shell's centre is the mean energy of the middle 80% of its filled states, over all its element's atoms, and its marks are the means around their 10% and 90% points. Its count includes its share of the bonds, so a formally empty shell has one too.", "Energies are from the Fermi level, and states are counted down to −12 eV. A shell may have gaps between its marks, so its centre is a mean and needn't be a level. Weight in a distant band can pull a mark far out, and the centre too.", "Densities of states are of both spins, and are converged to about 5%, except beside narrow peaks and in dips. Those at the Fermi level are averaged over about 0.1 eV, so beside a steep edge they take in its tail.", "The rest of the states lies in shells that aren't named, such as most elements' outer s, or in no orbital, as between the atoms. Most metals' empty p shells aren't projected on, so their neighbours' counts and shares take in part of that weight.", "These states are calculated without spin–orbit coupling, which would split Ir 5d.", "The remaining notes are on the crystal's structure and ground state.", "r²SCAN can give a metal moments that are too large, or that the real one lacks, and can choose the wrong order."], "structure": {"cell": {"a": 3.814, "c": 15.328}, "sites": [["Mn", "2a", 0, 0, 0], ["Rh", "4e", 0, 0, 0.2495], ["Ir", "2b", 0, 0, 0.5], ["Ir", "8g", 0, 0.5, 0.1245]], "relaxed_in": "r²SCAN", "starting_structure": "a calculated one from the Alexandria database"}, "values": {"filled_shells": {"Mn 3d": {"electrons_per_atom": 5.6, "centre_eV": -3.07, "lower_mark_eV": -5.7, "upper_mark_eV": -1.0}, "Rh 4d": {"electrons_per_atom": 8.1, "centre_eV": -3.35, "lower_mark_eV": -6.1, "upper_mark_eV": -0.8}, "Ir 5d": {"electrons_per_atom": 7.9, "centre_eV": -3.68, "lower_mark_eV": -6.4, "upper_mark_eV": -0.9}}, "states_at_the_fermi_level_per_eV_per_atom": 0.98, "mean_states_per_eV_per_atom_in_ranges_from_the_fermi_level": {"−1.5 to 0 eV": 1.02, "−0.3 to 0 eV": 0.89, "0 to 0.3 eV": 1.14, "0 to 1.5 eV": 0.93}, "shares_at_the_fermi_level_percent": {"Ir 5d": 60, "Rh 4d": 27, "Mn 3d": 7, "the rest": 6}, "states_at_the_fermi_level_per_eV_per_atom_of_its_element": {"Mn 3d": 0.58, "Rh 4d": 1.05, "Ir 5d": 0.94}}, "ground_state": {"method": "r²SCAN", "program": "our DFT code", "energy_above_hull_meV_per_atom": 18, "magnetic_order": "ferromagnetic"}, "notes_on_the_results": {"notes": ["Within 1.5 eV of the Fermi level the density of states, per eV and atom and averaged over about 0.1 eV, is highest (1.22) at −1.35 eV. Within 1.5 eV of the Fermi level it is lowest (0.66) at the upper end of that range."]}, "run_times": {"this_property": ["Our DFT code, r²SCAN single point with density of states (8 atoms, 10×10×10 k-mesh, 18×18×18 k-mesh for the density of states, spin-polarised): 88 s on 16 vCPUs (Intel Xeon)."]}}